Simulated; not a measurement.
{"formula": "Ba6IrO", "space_group": "P-31m", "property": "relaxed structure and formation energy", "method": {"name": "r²SCAN+rVV10", "program": "our DFT code", "known_error": "On crystals of molecules or chains in our tests, it missed measured formation enthalpies by 0.07 eV per atom and volumes by 3% on average. Its competing phases and elements may have used any of our builds. Put on one zero, their energies agreed within 0.13 meV per atom in nine of ten, but about one magnetic run in fifty ended in another state."}, "notes": ["A learned potential took the relaxation's first steps, and DFT finished it. No distortion of lower symmetry was looked for, except any that an order of spins or orbitals brings, so the crystal may be unstable against one.", "The values with spin–orbit coupling rest on a further run, with no atom moved and the spins started along c. All the others leave it out. In our tests on six compounds, our DFT code and VASP differed by 0.01 eV per atom on average in the coupling's effect on the formation energy.", "The hull is built from a list of measured and predicted phases of these elements, in the same method. Most of those were relaxed by a learned potential and then loosely by DFT, which in a few left the potential's cell as it was.", "In our tests the cohesive energies of 22 transition metals missed by 0.4 eV per atom on average, and a compound carries its elements' errors in proportion.", "The states at the Fermi level are averaged over about 0.1 eV.", "The formation energy is relative to bcc Ba, fcc Ir and O₂ molecules.", "Our list of phases has no other structure of this formula, so none was compared.", "r²SCAN+rVV10 can give a metal moments that are too large, or that the real one lacks, and can choose the wrong order."], "caution": "Some of these results are doubtful; see the notes after them.", "values": {"formation_energy_eV_per_atom": -0.732, "energy_above_hull_meV_per_atom": 102, "cohesive_energy_eV_per_atom": 3.71, "band_gap_eV": 0.0, "states_at_fermi_level_per_eV_per_atom": 0.78, "unenhanced_sommerfeld_coefficient_mJ_per_K2_per_mol_of_atoms": 1.84, "density_g_per_cm3": 4.54, "volume_Å3_per_atom": 47.15, "magnetic_order": "ferromagnetic", "kind_of_order_is_decided_in_this_method": false, "net_moment_μB_per_formula_unit": 0.63, "formation_energy_with_spin_orbit_eV_per_atom": -0.714, "band_gap_with_spin_orbit_eV": 0.0, "states_at_fermi_level_with_spin_orbit_per_eV_per_atom": 0.76, "dimensions_of_bonding": 1, "is_polar": false, "nearest_neighbours_Å": {"Ba–O": 2.8, "Ba–Ir": 2.96}, "neighbours": {"Ba": "1 O at 2.80 Å and 1 Ir at 2.96 Å (O–Ba–Ir 79°)", "Ir": "6 Ba at 2.96 Å [octahedron, angles 81 to 99°]", "O": "6 Ba at 2.80 Å [OBa₆ octahedron, angles 87 to 93°]"}, "shortest_distances_of_other_pairs_Å": {"Ba–Ba": 3.85}, "lowest_mixture_of_other_formulas": [{"formula": "Ba6Ir", "space_group": "Pnma", "share_of_atoms": 0.695, "formation_energy_eV_per_atom": -0.159, "structure_is_from": "Alexandria"}, {"formula": "BaO", "space_group": "Fm-3m", "share_of_atoms": 0.25, "formation_energy_eV_per_atom": -2.831, "structure_is_from": "the Materials Project"}, {"formula": "Ba8Ir7", "space_group": "P-6m2", "share_of_atoms": 0.055, "formation_energy_eV_per_atom": -0.282, "structure_is_from": "our own calculations"}], "energy_above_that_mixture_meV_per_atom": 102}, "structure": {"cell": {"a": 7.71, "c": 7.328}, "sites": [["Ba", "6k", 0.2884, 0, 0.2675], ["Ir", "1a", 0, 0, 0], ["O", "1b", 0, 0, 0.5]], "relaxed_in": "r²SCAN+rVV10", "before_relaxation": {"source": "a calculated one from the Alexandria database", "space_group": "P-31m", "cell": {"a": 7.735, "c": 7.491}, "sites": [["Ba", "6k", 0.2929, 0, 0.2663], ["Ir", "1a", 0, 0, 0], ["O", "1b", 0, 0, 0.5]]}}, "notes_on_the_results": {"notes": ["The strongest bonds, judged by their lengths, form chains, and the shortest contact between those is Ba–Ba at 4.72 Å.", "The magnetic order is undecided, since no order with opposed spins was tried."]}, "run_times": {"relaxation_and_ground_state": ["The learned potential PET-MAD, first guess at the structure, which DFT may not use (8 atoms): 14 s on 4 vCPUs (AMD EPYC).", "Our DFT code, r²SCAN+rVV10 single point, 4 runs (8 atoms): from 15 s (96 k-points, light settings) to 70 s (96 k-points, spin-polarised, light settings) on 4 vCPUs (Intel Xeon), summing to 2.9 min.", "Our DFT code, r²SCAN+rVV10 relaxation, 4 runs (8 atoms): from 7 s (5×5×5 k-mesh, 5 steps) to 40 s (7×7×7 k-mesh, spin-polarised, 4 steps) on 16 vCPUs (AMD EPYC), summing to 79 s.", "Our DFT code, r²SCAN+rVV10 single point with band energies (8 atoms, 7×7×7 k-mesh, bands at 106 k-points, spin-polarised): 27 s on 16 vCPUs (AMD EPYC).", "Our DFT code, r²SCAN+rVV10 single point with density of states (8 atoms, 4×4×4 k-mesh, 8×8×8 k-mesh for the density of states, spin-polarised): 15 s on 16 vCPUs (AMD EPYC).", "Our DFT code, r²SCAN+rVV10+SOC single point with density of states (8 atoms, 4×4×4 k-mesh, 8×8×8 k-mesh for the density of states): 53 s on 16 vCPUs (AMD EPYC).", "Together these used 59 vCPU-minutes."]}}